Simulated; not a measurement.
{"material": "amorphous Ta₅₀Ti₃₅Pb₁₅ oxide", "nominal_atomic_percent": {"O": 67.74, "Pb": 4.84, "Ta": 16.13, "Ti": 11.29}, "how_its_cells_were_made": "The learned potential PET-MAD-S 1.6 cooled 6 melts of about 99 atoms (starting temperature 3800 to 4400 K) at 85 to 98 K/ps, with its pressure corrected to DFT's, to 45% of their starting temperature, and then to 300 K in a few ps. VASP, in r²SCAN+rVV10 without spin, then relaxed each glass's atoms and volume at 0 K. Springs kept the hot anions from pairing. So fast a quench leaves more disorder than a real glass has, and the composition may really crystallise or unmix.", "cell": "Number 2 of 6. One cell's values scatter about the glass's.", "atoms_in_the_cell": {"O": 67, "Pb": 5, "Ta": 16, "Ti": 11}, "structure": {"method": "A learned potential's quench, last relaxed in r²SCAN+rVV10 by our DFT code.", "cubic_cell_side_angstrom": 11.098, "positions_angstrom": {"O": [[3.23, 9.64, 4.98], [5.98, 5.99, 1.18], [0.66, 0.61, 10.26], [4.98, 7.72, 7.91], [7.4, 8.78, 8.04], [8.03, 6.21, 10.93], [10.26, 5.16, 7.19], [0.6, 6.7, 1.37], [2.86, 0.7, 8.46], [10.44, 9.15, 7.85], [9.19, 2.51, 2.85], [0.41, 0.4, 7.31], [3.95, 3.66, 1.95], [6.13, 10.96, 10.52], [8.13, 9.44, 10.39], [6.01, 7.79, 10.54], [0.48, 5.69, 9.7], [10.95, 2.33, 4.96], [4.84, 11.01, 6.25], [2.44, 9.14, 7.56], [7.03, 3.8, 9.86], [1.66, 7.84, 3.81], [3.26, 7.17, 0.83], [6.83, 6.09, 8.47], [8.96, 1.53, 6.7], [2.48, 5.66, 2.98], [1.51, 2.99, 7.24], [2.75, 1.64, 0.89], [0.48, 5.21, 4.65], [1.95, 5.42, 7.24], [2.21, 4.8, 0.56], [3.19, 4.58, 5.1], [9.24, 0.05, 1.68], [6.37, 5.8, 5.66], [10.02, 7.4, 3.95], [4.58, 4.83, 10.75], [7.54, 6.86, 3.05], [4.38, 4.82, 7.72], [5.82, 8.52, 5.75], [6.82, 9.22, 1.65], [10.37, 4.69, 2.21], [9.26, 7.99, 1.32], [6.46, 1.4, 8.2], [3.32, 9.89, 2.27], [8.61, 7.17, 6.37], [2.94, 6.81, 9.38], [9.07, 4.71, 4.73], [0.46, 10.13, 5.17], [1.18, 3.21, 2.82], [9.18, 11.07, 4.49], [0.48, 9.55, 2.23], [4.57, 2.14, 9.59], [6.34, 4.02, 3.23], [0.57, 7.32, 6.1], [10.78, 2.9, 9.02], [4.34, 1.54, 3.36], [5.59, 2.4, 0.65], [3.37, 7.22, 6.01], [6.92, 1.7, 4.23], [8.21, 1.31, 10.73], [6.78, 0.74, 2.05], [4.81, 10.09, 8.46], [2.18, 3.08, 9.7], [0.93, 8.48, 10.46], [4.33, 2.37, 6.65], [4.75, 6.4, 3.31], [1.76, 0.67, 3.45]], "Pb": [[9.62, 7.81, 9.47], [7.17, 2.84, 6.25], [10.29, 2.06, 0.35], [2.46, 10.33, 10.96], [5.25, 10.37, 3.68]], "Ta": [[1.69, 6.84, 10.77], [6.76, 7.21, 6.9], [4.23, 9.23, 6.64], [7.72, 10.69, 0.7], [9.97, 6.25, 5.45], [1.95, 9.81, 3.5], [1.19, 1.51, 8.69], [0.75, 9.13, 6.74], [2.11, 6.28, 4.87], [3.62, 3.13, 10.95], [10.34, 0.82, 5.77], [6.27, 9.26, 9.44], [7.41, 7.43, 1.27], [6.54, 2.02, 10.04], [0.47, 4.46, 8.24], [4.08, 5.67, 1.61]], "Ti": [[4.62, 0.98, 7.79], [10.75, 7.95, 2.37], [5.74, 2.41, 2.59], [6.32, 5.72, 3.82], [1.1, 4.91, 2.04], [2.62, 2.02, 2.68], [8.34, 0.98, 3.26], [3.57, 6.4, 7.77], [6.47, 5.57, 10.2], [10.3, 3.68, 3.73], [3.19, 3.8, 6.69]]}}, "density": {"method": "The volume that VASP's r²SCAN+rVV10 gave after the learned potential's quench.", "known_error": "It was 4% from the measured density (root mean square) in 45 oxide glasses and dense films.", "g_per_cm3": 6.72}, "thermal_conductivity": {"method": "Calculated by the harmonic theory of Allen and Feldman, in r²SCAN+rVV10 without spin, by our plane-wave PAW DFT code. That relaxed the cell's atoms again at its volume, to 0.003 eV/Å, and found its force constants by perturbation theory, at 500 eV and Γ. They were interpolated to 4×4×4 wavevectors, with the long-ranged forces of the Born charges. A mode's diffusivity sums its couplings to the others by the heat flux, and we gave that sum's delta function a Gaussian's standard deviation of 1.1 meV, which is four spacings of the lower half of the modes. The modes have Bose–Einstein statistics, and the structure is frozen at every temperature. Anharmonicity, the long free paths of sound waves, any electrons' heat and a film's interfaces are left out.", "known_error": "It usually reads low, and it failed its check on films. For about 55 bulk oxide glasses at room temperature, it gave a median 0.8 of the measured value, and 0.65 to 1.1 for eight in ten. About a quarter of those were measured as diffusivities, which we multiplied by our own heat capacities. For 19 oxide and nitride films the median was 0.8 too, but that range was 0.5 to 1.6, and it predicted the changes between one laboratory's films no better than assuming none. In–Zn and In–Ga–Zn oxides read 0.45 to 0.75, and no oxide of Hf or Zr could be checked. Other temperatures are nearly unchecked, and the cold values can be much lower still, as Si₃N₄'s was at 100 K.", "cautions": ["Some of these results are doubtful; see the notes after them."], "at_300_k_w_per_m_k": 0.637, "along_x_y_and_z_at_300_k_w_per_m_k": [0.594, 0.66, 0.658], "by_temperature_w_per_m_k": {"100 K": 0.317, "150 K": 0.435, "200 K": 0.524, "250 K": 0.589, "300 K": 0.637, "400 K": 0.7, "500 K": 0.736, "600 K": 0.758}, "notes_on_the_results": {"cautions": ["In this cell, some interpolated modes away from Γ are imaginary, and are left out."]}}, "dielectric_response": {"method": "Perturbation theory in r²SCAN+rVV10 by our DFT code, on a shifted 2×2×2 mesh, with the ions' part from the harmonic modes at Γ. One soft mode can dominate that part in a cell.", "known_error": "These weren't themselves checked against measurements. In 356 oxide cells both constants were a median 2% above those of a method in VASP, whose static constant erred by about 25% against measured oxides. That one was 1.6 to 1.8 times too high for five of nine films with much La or Zr, and only 0.4 to 0.6 of the four highest measured constants, those of Nb₂O₅, SrTa₂O₆, LaLuO₃ and a bismuth borate.", "electronic_dielectric_constant": 4.6, "static_dielectric_constant": 29.6, "mean_born_charges_e": {"O": -2.51, "Pb": 3.38, "Ta": 6.1, "Ti": 4.88}}, "run_times": ["r²SCAN+rVV10 relaxation, perturbation theory with a field and Allen–Feldman sums in our DFT code (99 atoms): 620 s on 16 vCPUs (AMD EPYC)."]}